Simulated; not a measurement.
{"property": "how strain changes a hop's barrier", "host": "silicon", "formula": "Si", "defect": "an interstitial Ca", "symbol": "Ca_i", "method": "Plane-wave PAW DFT, in a supercell of 256 sites with one k-point away from Γ, Gaussian smearing of 0.01 eV and no symmetry, at 0 K and without vibrations, dispersion or spin–orbit coupling. The starts are the lowest form and the highest saddle of the lowest path for long-range travel that a search with elastic bands had found in r²SCAN, without strain and with an older build. r²SCAN relaxed the atoms to 0.005 eV/Å without strain, and to 0.01 at each strain of the series. The saddle, to twice those forces, came from a minimum-mode search that tested its curvature and order once but not its ends, and was mostly followed by relaxations across that mode and our own Newton steps along it. HSE06 and PBEsol each moved the atoms again, without strain. Each method has its own lattice and elastic constants, and its cutoff's middle is 450 eV in r²SCAN, 390 eV in HSE06 and 390 eV in PBEsol. Each relaxed cell was searched for lower electronic states. A strained one starts from the unstrained structure and magnetic order, so another form may come lower under strain. Dipoles come from the stress less the perfect supercell's, averaged over the defect's own symmetry. Charged formation energies have Kumagai and Oba's correction, with r²SCAN's static permittivity and its slope in the strain. Their dipoles take the band edge's own slope, in place of the program's estimated offset. A barrier is a plain difference of energies.", "known_error": "This kind missed its check against measurements. The main methods missed five measured migration volumes, all small, by 93% of their mean size on average. Only one was in a host with a gap, germanium, where r²SCAN has the right sign but over twice the size. No saddle's anisotropy was checked. A migration volume can depend on the supercell's size, mostly in oxides and Ge. In r²SCAN a larger supercell changed 13 of 77 migration volumes by over 10% and 0.5 Å³, with a median of 19% among those. Ten of them were among the 32 in oxides, and two among the five in Ge.", "definitions": "Strain and stress are positive in tension. The conventional cell's a lies along x and its b in the plane of x and y, and tensors are listed as xx, yy, zz, yz, xz and xy. The elastic dipole is minus the formation energy's slope in the strain, with the atoms' chemical potentials fixed. The relaxation volume is that energy's slope in the pressure, where 1 Å³ is 6.24 meV/GPa. It's the crystal's change of volume at a fixed number of sites. An atom's listed neighbours are only its nearest, and may leave out bonds that are over about a tenth longer. A charged defect's values depend on where its electrons go, and have the Fermi level tied to the valence band's top unless they name the conduction band. Where a strain splits either edge, dipoles and slopes take its mean. The barrier is the saddle's energy over the lowest form's, which needn't lie beside it, and leaves out the defect's formation. The migration dipole is the saddle's less the mean over the lowest form's orientations, and a positive migration volume means that pressure raises the barrier. Under biaxial strain the crystal is a film on the named plane with a free face, and under uniaxial stress a bar along the named direction with free sides, both by linear elasticity. Slopes are for the printed orientation under each equivalent plane or direction. The series takes at each sign the one that lowers the energy most, as if the defect could turn, and does so for the form and the saddle separately, so it gives the easiest copy of this hop, which needn't be enough for long-range travel. The barrier's slopes hold only while a strain splits the lowest form's orientations by less than kT.", "notes": ["This charge needn't be the stable one at a given Fermi level."], "host_crystal": {"space_group": "Fd-3m", "a_b_c_Å": {"r²SCAN": [5.444, 5.444, 5.444], "HSE06": [5.439, 5.439, 5.439], "PBEsol": [5.432, 5.432, 5.432]}, "volume_per_atom_Å3": {"r²SCAN": 20.17, "HSE06": 20.11, "PBEsol": 20.04}, "bulk_modulus_GPa": {"r²SCAN": 97, "HSE06": 98, "PBEsol": 94}, "elastic_constants_in_r²SCAN_GPa": {"C11": 168, "C12": 61, "C44": 81}, "band_gap_eV": {"r²SCAN": 0.77, "HSE06": 1.14, "PBEsol": 0.47}, "gap_under_pressure_meV_per_GPa": {"r²SCAN": -17.7, "HSE06": -17.8, "PBEsol": -18.8}}, "lowest_form": {"charge": 2, "net_spin_μB": 0, "structure_in_r²SCAN": {"point_group_within_0.04_Å": "-43m", "in_words": "One Ca lies between the sites, with 4 Si at 2.58 Å and 6 Si at 2.83 Å.", "nearest_atoms_Å": ["Ca 0.00 0.00 0.00", "Si -1.49 -1.49 1.49", "Si 1.49 1.49 1.49", "Si 1.49 -1.49 -1.49", "Si -1.49 1.49 -1.49", "Si 0.00 0.00 -2.83", "Si 0.00 -2.83 0.00", "Si 2.83 0.00 0.00", "Si -2.83 0.00 0.00", "Si 0.00 2.83 0.00", "Si 0.00 0.00 2.83"]}, "Bader_charges_and_volumes_in_r²SCAN": "Ca +1.18 e and 11.3 Å³", "elastic_dipole_eV": {"r²SCAN": [14.9, 14.9, 14.9, 0.0, 0.0, 0.0], "HSE06": [14.7, 14.7, 14.7, 0.0, 0.0, 0.0], "PBEsol": [13.6, 13.6, 13.6, 0.0, 0.0, 0.0]}, "relaxation_volume_Å3": {"r²SCAN": 24.6, "HSE06": 24.0, "PBEsol": 23.3}, "relaxation_volume_with_the_Fermi_level_at_the_conduction_band_Å3": {"r²SCAN": 19.0, "HSE06": 18.3, "PBEsol": 17.2}}, "saddle": {"charge": 2, "net_spin_μB": 0, "structure_in_r²SCAN": {"point_group_within_0.04_Å": "-3m", "in_words": "One Ca lies between the sites, with 6 Si at 2.57 Å. The host's other largest moves are Si by 0.32 Å, Si by 0.32 Å, Si by 0.32 Å and Si by 0.32 Å.", "nearest_atoms_Å": ["Ca 0.00 0.00 0.00", "Si -2.30 -0.81 -0.81", "Si 0.81 2.30 -0.81", "Si -0.81 0.81 -2.30", "Si 0.81 -0.81 2.30", "Si -0.81 -2.30 0.81", "Si 2.30 0.81 0.81"]}, "Bader_charges_and_volumes_in_r²SCAN": "Ca +1.19 e and 11.8 Å³", "elastic_dipole_eV": {"r²SCAN": [17.0, 17.0, 17.0, -5.9, 5.9, 5.9], "HSE06": [16.8, 16.8, 16.8, -5.8, 5.8, 5.8], "PBEsol": [15.5, 15.5, 15.5, -5.4, 5.4, 5.4]}, "relaxation_volume_Å3": {"r²SCAN": 28.2, "HSE06": 27.5, "PBEsol": 26.5}, "relaxation_volume_with_the_Fermi_level_at_the_conduction_band_Å3": {"r²SCAN": 22.5, "HSE06": 21.9, "PBEsol": 20.5}}, "hop": {"largest_moves_between_its_ends": "Ca by (1.4, -1.4, -1.4) Å", "barrier_eV": {"r²SCAN": 1.61, "HSE06": 1.66, "PBEsol": 1.53}, "migration_dipole_eV": {"r²SCAN": [2.1, 2.1, 2.1, -5.9, 5.9, 5.9], "HSE06": [2.2, 2.2, 2.2, -5.8, 5.8, 5.8], "PBEsol": [1.9, 1.9, 1.9, -5.4, 5.4, 5.4]}, "migration_volume_Å3": {"r²SCAN": 3.6, "HSE06": 3.5, "PBEsol": 3.3}, "slopes_of_the_barrier": {"meV_per_%_of_biaxial_strain": {"(0 0 1), (0 1 0), (1 0 0)": {"r²SCAN": -27, "HSE06": -27, "PBEsol": -23}}, "meV_per_%_of_strain_under_uniaxial_stress": {"[1 1 0], [1 0 1], [0 1 -1]": {"r²SCAN": -75, "HSE06": -74, "PBEsol": -68}, "[1 -1 0], [1 0 -1], [0 1 1]": {"r²SCAN": 50, "HSE06": 49, "PBEsol": 47}}}, "classical_rates_with_an_assumed_prefactor_of_1e13_per_s": {"at_400_°C": {"log10_of_hops_per_s": {"r²SCAN": 0.9, "HSE06": 0.6, "PBEsol": 1.5}, "factor_at_1_GPa_of_pressure": {"r²SCAN": 0.68, "HSE06": 0.68, "PBEsol": 0.7}, "range_of_the_methods_in_decades": 0.9}, "at_1000_°C": {"log10_of_hops_per_s": {"r²SCAN": 6.6, "HSE06": 6.4, "PBEsol": 6.9}, "factor_at_1_GPa_of_pressure": {"r²SCAN": 0.82, "HSE06": 0.82, "PBEsol": 0.83}, "range_of_the_methods_in_decades": 0.5}}}, "agreement_of_the_methods": "Each of the defect's volumes and slopes has 3 methods. Of the 8 that aren't close to zero, they agree on every sign, and their range is a median 9% of the largest size.", "series_in_r²SCAN": {"hydrostatic_pressure": {"volume_change_%": [-1.5, 0.0, 1.5], "pressure_GPa": [1.5, 0.0, -1.4], "lowest_form": {"mean_distance_from_Ca_to_its_10_nearest_Si_Å": [2.715, 2.729, 2.743]}, "saddle": {"mean_distance_from_Ca_to_its_6_nearest_Si_Å": [2.557, 2.569, 2.581]}, "barrier_eV": [1.646, 1.614, 1.581]}, "biaxial_strain_on_(0 0 1)_unless_another_is_named": {"strain_%": [-2.0, -1.0, 0.0, 1.0, 2.0], "stress_GPa": [-3.91, -1.9, 0.0, 1.78, 3.46], "volume_change_per_unit_strain": 1.27, "lowest_form": {"mean_distance_from_Ca_to_its_10_nearest_Si_Å": [2.706, 2.718, 2.729, 2.741, 2.753]}, "saddle": {"mean_distance_from_Ca_to_its_6_nearest_Si_Å": [2.55, 2.559, 2.569, 2.579, 2.59]}, "barrier_eV": [1.655, 1.638, 1.614, 1.584, 1.548]}, "uniaxial_stress_along_[1 1 0]_unless_another_is_named": {"strain_%": [-1.0, 0.0, 1.0], "stress_GPa": [-1.76, 0.0, 1.69], "volume_change_per_unit_strain": 0.59, "lowest_form": {"mean_distance_from_Ca_to_its_10_nearest_Si_Å": [2.724, 2.729, 2.735]}, "saddle": {"direction": ["[1 -1 0]", null, "[1 1 0]"], "mean_distance_from_Ca_to_its_6_nearest_Si_Å": [2.567, 2.569, 2.577]}, "barrier_eV": [1.563, 1.614, 1.539]}}, "run_times": ["r²SCAN relaxation and search for lower states of the perfect supercell, in the DFT code (256 atoms): 158 s on 16 vCPUs (AMD EPYC).", "r²SCAN relaxation and search for lower states, in the DFT code (257 atoms): 215 s on 16 vCPUs (AMD EPYC).", "r²SCAN relaxations and searches for lower states under strain of the perfect supercell, in the DFT code, 4 runs (256 atoms): 170 to 331 s each on 16 vCPUs (AMD EPYC).", "r²SCAN relaxations and searches for lower states under strain, in the DFT code (257 atoms): 1,373 s on 16 vCPUs (AMD EPYC).", "r²SCAN saddle search and search for lower states, in the DFT code (257 atoms): 678 s on 16 vCPUs (Intel Xeon).", "r²SCAN saddle searches and searches for lower states under strain, in the DFT code (257 atoms): 1,135 s on 16 vCPUs (AMD EPYC).", "HSE06 relaxation and search for lower states of the perfect supercell, in the DFT code (256 atoms): 30 s on one H200.", "HSE06 relaxation and search for lower states, in the DFT code (257 atoms): 39 s on one H200.", "HSE06 saddle search and search for lower states, in the DFT code (257 atoms): 37 s on one H200.", "PBEsol relaxation and search for lower states of the perfect supercell, in the DFT code (256 atoms): 60 s on 16 vCPUs (AMD EPYC).", "PBEsol relaxation and search for lower states, in the DFT code (257 atoms): 144 s on 16 vCPUs (AMD EPYC).", "PBEsol saddle search and search for lower states, in the DFT code (257 atoms): 143 s on 16 vCPUs (AMD EPYC)."]}